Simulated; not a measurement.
{"series": "cyclo[CH(O)CHCHCH2CHCH]* → cyclo[CH(O)CHCHCHCHCH]* + H*, on the clean faces of conductors", "what_changes": "the face", "about": "These values are gathered from the members' own records, and the series may have further members that aren't given here. A pair of members is compared in the methods that have both. The methods disagree on it if two put it in opposite orders, each by more than any stated margin, and it's otherwise too close to tell if one is within that margin. Signs are counted likewise. A percentage is null where the mean size is within the margin. Agreement between methods doesn't show that they're right.", "quantities": [{"quantity": "the reaction's energy, in eV", "methods_and_checks": ["Plane-wave PAW DFT. rev-vdW-DF2 made the structures and vibrations, from starts that learned potentials proposed, and r²SCAN+rVV10, optB88-vdW and RPBE are single points on those structures. optB88-vdW is close kin to rev-vdW-DF2, so their agreement shows little, and RPBE has no dispersion, so it binds large fragments too weakly. A star marks what is adsorbed. Each fragment is alone in its cell on a clean face, where a film that grows is crowded and rough. Energies are electronic, with no zero-point energy unless they say so. Against 9 binding energies of H, O and small molecules on Ru, Rh and Ir, derived from measurements, the mean absolute error was 0.33 eV (29% of the mean size) in rev-vdW-DF2, 0.49 (43%) in r²SCAN+rVV10, 0.33 (29%) in optB88-vdW and 0.29 (25%) in RPBE. In rev-vdW-DF2, all of them were too strong. RPBE's error is mostly that of NH₃ and two alkanes, which it binds too weakly or not at all. In rev-vdW-DF2, 7 differences between them of over 0.2 eV (0.61 on average) were 25% off, and 100% had the right sign. So rev-vdW-DF2 missed our pass mark (0.2 eV and 25%, with differences under 50% off and 85% right in sign). Trends between faces are barely tested. No measured case had a halogen, a precursor or a large ligand, or was on Mo or a compound."], "members": [{"member": "Ir(100)", "rev-vdW-DF2": -0.34, "r²SCAN+rVV10": -0.42, "optB88-vdW": -0.24, "RPBE": -0.18}, {"member": "Rh(100)", "rev-vdW-DF2": -0.42, "r²SCAN+rVV10": -0.51, "optB88-vdW": -0.34, "RPBE": -0.22}], "agreement": {"margin": 0.05, "all methods but RPBE": {"on_each_member's_sign": {"agree": 2, "disagree": 0}, "on_each_pair's_order": {"agree": 1, "disagree": 0}}, "all methods": {"on_each_member's_sign": {"agree": 2, "disagree": 0}, "on_each_pair's_order": {"agree": 0, "disagree": 0, "too_close_to_tell": 1}}, "r²SCAN+rVV10 against rev-vdW-DF2": {"on_each_member's_sign": {"agree": 2, "disagree": 0}, "on_each_pair's_order": {"agree": 1, "disagree": 0}, "mean_difference": -0.085, "mean_absolute_difference_as_percent_of_the_mean_size": 22.4, "mean_absolute_difference_in_changes_between_members_as_percent_of_their_mean_size": 12.5}, "optB88-vdW against rev-vdW-DF2": {"on_each_member's_sign": {"agree": 2, "disagree": 0}, "on_each_pair's_order": {"agree": 1, "disagree": 0}, "mean_difference": 0.09, "mean_absolute_difference_as_percent_of_the_mean_size": 23.7, "mean_absolute_difference_in_changes_between_members_as_percent_of_their_mean_size": 25.0}, "RPBE against rev-vdW-DF2": {"on_each_member's_sign": {"agree": 2, "disagree": 0}, "on_each_pair's_order": {"agree": 0, "disagree": 0, "too_close_to_tell": 1}, "mean_difference": 0.18, "mean_absolute_difference_as_percent_of_the_mean_size": 47.4, "mean_absolute_difference_in_changes_between_members_as_percent_of_their_mean_size": 50.0}}}, {"quantity": "the barrier, as the rise from the reactants to the highest of them, the top and the products, in eV", "methods_and_checks": ["Plane-wave PAW DFT. rev-vdW-DF2 made the structures and vibrations, from starts that learned potentials proposed, and r²SCAN+rVV10, optB88-vdW and RPBE are single points on those structures. optB88-vdW is close kin to rev-vdW-DF2, so their agreement shows little, and RPBE has no dispersion, so it binds large fragments too weakly. A star marks what is adsorbed. Each fragment is alone in its cell on a clean face, where a film that grows is crowded and rough. Energies are electronic, with no zero-point energy unless they say so. Against 15 barriers of small molecules on Ru, Rh, Ir and NiAl, derived from measurements (three are those of functionals that match molecular beams, one of them RPBE), the mean absolute error was 0.41 eV (46% of the mean size) in rev-vdW-DF2, 0.50 (55%) in r²SCAN+rVV10, 0.35 (39%) in optB88-vdW and 0.16 (18%) in RPBE. On average rev-vdW-DF2 put the 7 from the gas 0.56 eV (77%) too low, the 5 splittings on the surface 0.29 eV (31%) too low and the 3 recombinations 0.28 eV (22%) too high. In rev-vdW-DF2, 29 differences between them of over 0.2 eV (0.87 on average) were 58% off, and 86% had the right sign. So rev-vdW-DF2 missed our pass mark (0.2 eV and 25%, with differences under 50% off and 85% right in sign). RPBE met it. Trends between faces are barely tested. No measured case had a halogen, a precursor or a large ligand, or was on Mo or a silicide."], "members": [{"member": "Ir(100)", "rev-vdW-DF2": 0.64, "r²SCAN+rVV10": 0.65, "optB88-vdW": 0.72, "RPBE": 0.77}, {"member": "Rh(100)", "rev-vdW-DF2": 0.5, "r²SCAN+rVV10": 0.5, "optB88-vdW": 0.56, "RPBE": 0.64}], "agreement": {"margin": 0.05, "all methods but RPBE": {"on_each_member's_sign": {"agree": 2, "disagree": 0}, "on_each_pair's_order": {"agree": 1, "disagree": 0}}, "all methods": {"on_each_member's_sign": {"agree": 2, "disagree": 0}, "on_each_pair's_order": {"agree": 1, "disagree": 0}}, "r²SCAN+rVV10 against rev-vdW-DF2": {"on_each_member's_sign": {"agree": 2, "disagree": 0}, "on_each_pair's_order": {"agree": 1, "disagree": 0}, "mean_difference": 0.005, "mean_absolute_difference_as_percent_of_the_mean_size": 0.9, "mean_absolute_difference_in_changes_between_members_as_percent_of_their_mean_size": 7.1}, "optB88-vdW against rev-vdW-DF2": {"on_each_member's_sign": {"agree": 2, "disagree": 0}, "on_each_pair's_order": {"agree": 1, "disagree": 0}, "mean_difference": 0.07, "mean_absolute_difference_as_percent_of_the_mean_size": 12.3, "mean_absolute_difference_in_changes_between_members_as_percent_of_their_mean_size": 14.3}, "RPBE against rev-vdW-DF2": {"on_each_member's_sign": {"agree": 2, "disagree": 0}, "on_each_pair's_order": {"agree": 1, "disagree": 0}, "mean_difference": 0.135, "mean_absolute_difference_as_percent_of_the_mean_size": 23.7, "mean_absolute_difference_in_changes_between_members_as_percent_of_their_mean_size": 7.1}}}]}